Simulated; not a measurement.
{"formula": "GaAsO4", "space_group": "P3_121", "property": "point defect", "of": {"defect": "interstitial H"}, "method": {"name": "r²SCAN supercell at one k-point, searched from several starting structures in PBEsol, corrected for its size, and set against HSE06's band edges", "program": "VASP 6.6.1, with our DFT code for the band edges and the permittivity, and pydefect 0.10.1 for the correction", "known_error": "This sort of defect wasn't checked systematically, but donors' levels deeper than 0.1 eV were 0.4 eV from measured ones on average, and anion vacancies' 0.6 eV; formation energies were 0.5 eV off for Schottky and Frenkel pairs, nearly all in halides, and a like calculation of neutral oxygen vacancies was 0.8 eV off."}, "notes": ["Charges from +1 to −1 were calculated, in a supercell of 72 atoms whose images lie 10.0 Å apart. There, at one mean-value k-point, away from Γ, VASP relaxed twelve defect structures with PBEsol, and then, with r²SCAN, the best at each charge that the defect held. A relaxation stops, often at its first step in the second functional, once it is predicted to gain under 4 meV more in the first or 8 meV in the second, and that gain is counted. One that runs out of steps may have up to 50 meV left. The size correction (after Kumagai and Oba) uses a static permittivity of 5.9 to 6.0 by axis.", "Only its likeliest places were calculated, so a lower one may have been missed. Only the nearest neighbours are listed, so longer bonds may be left out. HSE06 often makes so wide a gap too narrow, by a few tenths of an eV or, in the widest, by over 2 eV, so levels may lie further from one edge or both than is given, and one just inside the true gap may be missed. The edges' error also passes into the formation energies of charged states, and of those with a shallow or localised carrier.", "The remaining notes are on the crystal's structure and ground state.", "The gap in r²SCAN is typically 20 to 30% too narrow, by our tests."], "caution": "Some of these results are doubtful; see the notes after them.", "values": {"host_band_gap_eV": 5.41, "stable_charges": [1, 0], "further_charges_may_be_stable": true, "transition_levels": [{"charges": "+1/0", "above_valence_band_eV": null, "below_conduction_band_eV": null}], "formation_energy_with_fermi_level_at_valence_band_top_eV": {"+1": -2.26, "0": null, "-1": 7.09}, "formation_energy_with_fermi_level_in_mid_gap_eV": 0.45, "growth_for_these_energies": {"favours_the_defect": "most", "chemical_potentials_from_elements_at_0_K_eV": {"H": -0.88}, "in_equilibrium_with": ["solid As₂O₃ from the Materials Project", "solid GaO(OH) from the Materials Project", "solid GaAsO₄·H₂O (structure by analogy)"]}, "unpaired_electrons": {"+1": 0, "0": 1}}, "structure": {"cell": {"a": 4.999, "c": 11.439}, "sites": [["Ga", "3a", 0.451, 0, "1/3"], ["As", "3b", 0.4491, 0, "5/6"], ["O", "6c", 0.0801, 0.6825, 0.2836], ["O", "6c", 0.1014, 0.7044, 0.7949]], "relaxed_in": "r²SCAN", "starting_structure": "a measured one from the Crystallography Open Database"}, "ground_state": {"method": "r²SCAN", "program": "our DFT code", "energy_above_hull_meV_per_atom": 0, "magnetic_order": "none"}, "notes_on_the_results": {"notes": ["Aligned by the mean electrostatic potential, HSE06's valence-band top lies 0.84 eV below r²SCAN's, and its conduction-band bottom 0.45 eV above r²SCAN's, whose gap is 4.11 eV with the supercell's settings. Unless it is said below, a deep level stays put while those edges move, so its depth changes by that edge's shift.", "It isn't known whether the defect can turn negative.", "At a charge of +1, it has 1 O at 1.09 Å. At a charge of 0 the defect has the localised electron. 30% of its orbital is on one As, with 60% in all on four O nearby. The As's 4 bonds to O, of 1.67 to 1.80 Å, lengthen by between 0.05 and 0.29 Å. The As moves 0.28 Å relative to those neighbours.", "At a charge of −1 it or the atoms near it can rearrange, but the best such structure that was found misses being stable by 0.17 eV where it comes nearest: it has 1 As at 1.52 Å.", "From H₂ gas at 1000 K and 1 bar, whatever else that would form, H⁺ costs −2.43 eV with the Fermi level at the valence-band top.", "The following capture's numbers are only for information, and aren't settled, since the energy of one of its two charges isn't. At a charge of 0 the defect can capture a hole from the valence-band top, which frees 3.77 eV. The atoms then move, by 5.8 amu^½ Å in mass-weighted distance, and give 2.13 eV to phonons, so the emission peaks at 1.64 eV. Of that relaxation, 0.32 eV is the correction for the cell's size, mostly for the ions' polarisation beyond it. The motion and its forces are only those within the cell. By the forces that set off that motion, the phonons' mean energy is 60 meV, and so the Huang–Rhys factor is 36. That makes the band 0.84 eV wide at half its height in the cold, and 0.93 eV at 300 K. The two states' parabolas cross 0.31 eV up, which is the classical barrier to capture without light. Any error in HSE06's gap passes into these energies.", "At a charge of 0 the electron is loosely trapped. In our tests such ones came out up to 1.1 eV deeper than in HSE06, so that charge's energy and levels aren't settled.", "These numbers aren't settled, and are only for information. With the Fermi level at the valence-band top, the formation energy came out at 1.51 eV at a charge of 0. A localised carrier's energy is from an orbital of the distorted cell without it, and moves with its band edge from r²SCAN to HSE06. Counted from the valence-band top, the runs put the level (+1/0) at 3.77 eV.", "H₂ and O₂ are taken as no richer than at 1000 K and 1 bar, and all else is at 0 K. Steam and hydrogen's other gaseous compounds are counted only as solids at 0 K, so in a crystal that hydrogen reduces easily the true formation energy is higher. With the Fermi level less than 2.26 eV above the valence-band top its energy is below zero, so it would form until it had pushed the Fermi level back."]}, "run_times": {"this_property": ["Our DFT code, r²SCAN single point (18 atoms, 50 k-points): 8 s on 4 vCPUs (AMD EPYC 9R45).", "Our DFT code, HSE06 single point (18 atoms, 36 k-points): 29 s on 16 vCPUs (AMD EPYC).", "Our DFT code, r²SCAN single point with band energies (18 atoms, 72 k-points, bands at 4 k-points): 12 s on 4 vCPUs (Intel Xeon 6975P-C).", "Our DFT code, r²SCAN DFPT Γ-point phonons, permittivity and Born charges with their ground state (18 atoms, 50 k-points, further k-points of its own for the field's response): 1.8 min on 4 vCPUs (Intel Xeon 6975P-C).", "pydefect, finite-size charge corrections, 17 runs: 2 to 3 s each on 4 vCPUs, summing to 37 s.", "Its runs, timed or not, include those on the perfect crystal, and any on an element, but not those behind its hull of competing phases."]}}